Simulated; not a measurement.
{"formula": "ZrMnGa", "space_group": "Imma", "property": "Bader charges", "method": {"name": "r²SCAN, with Bader's analysis of the density", "program": "our DFT code", "known_error": "In our tests on over 100 crystals, our DFT code's and VASP's mean charges of an element differed by 0.01 e in the median, and by about 0.3 e at most, in perchlorates, where our DFT code's match a calculation with all the electrons."}, "notes": ["A Bader charge is not an oxidation state: in a salt it's usually smaller, and in an alloy it also counts how the atoms share the space.", "Our own script averages the atoms' charges, and gives any maximum of the density on a bond between two like atoms of a non-metal or metalloid to those atoms.", "Electrons between the atoms, as in an electride, count as an atom's unless the density has a maximum there.", "The remaining notes are on the crystal's structure and ground state.", "r²SCAN can give a metal moments that are too large, or that the real one lacks, and can choose the wrong order.", "r²SCAN's large moments on Mn made several metals' volumes over 5% too large in our tests."], "caution": "The crystal's structure or ground state is in some doubt; see the notes after the results.", "structure": {"cell": {"a": 5.3, "b": 5.292, "c": 7.293}, "sites": [["Zr", "4e", 0, 0.25, 0.6231], ["Mn", "4c", 0.25, 0.25, 0.25], ["Ga", "4a", 0, 0, 0]], "relaxed_in": "r²SCAN", "starting_structure": "a calculated one from the Alexandria database"}, "values": {"mean_charges_e": {"Zr": 1.14, "Mn": -0.26, "Ga": -0.87}, "mean_basin_volumes_Å3": {"Zr": 16.7, "Mn": 15.8, "Ga": 18.6}}, "ground_state": {"method": "r²SCAN", "program": "our DFT code", "energy_above_hull_meV_per_atom": 38, "magnetic_order": "ferrimagnetic", "kind_of_order_is_decided_in_this_method": false}, "notes_on_the_results": {"notes": ["The remaining notes are on the crystal's structure and ground state.", "The magnetic order is undecided, since the lowest states are too close to rank with confidence."]}, "run_times": {"this_property": ["Our DFT code, r²SCAN single point with Bader charges (6 atoms, 10×10×10 k-mesh, spin-polarised): 28 s on 16 vCPUs (AMD EPYC)."]}}